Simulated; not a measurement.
{"formula": "Ag2SbPS4", "space_group": "Cm", "property": "band gap", "method": {"name": "HSE06, without phonons or spin–orbit coupling, but for the values that name the coupling", "program": "dft", "known_error": "In our tests on 80 compounds of Cu or Ag, HSE06 missed the measured gap by 0.35 eV on average, and was usually too narrow."}, "notes": ["HSE06's band edges were sought on its k-mesh, at points where the ground state's bands lie at or near their edges, and where its own levels pointed to a narrower gap. So a place that symmetry doesn't fix is usually taken from those bands, and is only rough.", "The change that spin–orbit coupling makes to the gap is from HSE06 made self-consistent with it.", "Coordinates of k are in the reciprocal axes of the conventional cell."], "caution": "The crystal's structure or ground state is in some doubt; see the notes after the results.", "values": {"band_gap_eV": 1.94, "gap_type": "indirect", "valence_top_at": "near k = (1, 0.2, 0)", "conduction_bottom_at": "near k = (0.92, 0, −0.65)", "least_direct_gap_eV": 2.01, "least_direct_gap_at": "zone-boundary point k = (1, 0, 0)", "band_gap_with_spin_orbit_eV": 1.9, "least_direct_gap_with_spin_orbit_eV": 1.97}, "structure": {"cell": {"a": 11.974, "b": 7.277, "c": 9.478, "beta": 115.66}, "sites": [["Ag", "2a", 0, 0, 0], ["Ag", "2a", 0.5009, 0, 0.2618], ["Ag", "4b", 0.2141, 0.2974, 0.0863], ["Sb", "4b", 0.342, 0.2543, 0.6052], ["P", "2a", 0.0246, 0, 0.4116], ["P", "2a", 0.4226, 0, 0.9829], ["S", "2a", 0.1238, 0, 0.2771], ["S", "2a", 0.5519, 0, 0.8869], ["S", "2a", 0.6827, 0, 0.5262], ["S", "2a", 0.9996, 0, 0.7329], ["S", "4b", 0.3139, 0.2325, 0.8827], ["S", "4b", 0.3964, 0.2749, 0.3448]], "relaxed_in": "r²SCAN", "starting_structure": "a calculated one from the Alexandria database"}, "ground_state": {"method": "r²SCAN", "program": "dft", "energy_above_hull_meV_per_atom": 71, "band_gap_eV": 1.4, "band_gap_with_spin_orbit_eV": 1.36, "magnetic_order": "none"}, "notes_on_the_results": {"notes": ["At their nearest, the two edges' k-points lie 0.30 Å⁻¹ apart.", "The remaining notes are on the crystal's structure and ground state.", "Started from a learned potential's guess instead, DFT relaxes the crystal into another form, with space group Cm and 23.04 Å³ per atom, which is 4 meV per atom lower."]}, "run_times": {"this_property": ["HSE06 single point with band energies, 2 runs (16 atoms): 22 s (15 k-points, bands at 2 k-points) and 52 s (48 k-points, bands at 8 k-points) on 16 vCPUs (AMD EPYC).", "HSE06+SOC single point with band energies (16 atoms, 15 k-points, bands at 2 k-points): 1.9 min on 32 vCPUs (AMD EPYC).", "Together these used 82 vCPU-minutes."]}}